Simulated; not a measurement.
{"formula": "C7H7MgNO6", "space_group": "C2/c", "property": "large polarons", "method": {"name": "r²SCAN+rVV10, by Fröhlich's model and Feynman's solution of it, from the band masses, the Born charges and the vibrations at Γ, with the response to a field in r²SCAN", "program": "dft", "known_error": "In our tests on six simple semiconductors and halides, the electrons' coupling lay within 20% of the value that follows from measurements in five (listed by Devreese, arXiv:cond-mat/0004497) and was half of it in CuCl (whose measured phonon we took from memory), and holes, edges of d or f bands and compounds of Pb, Bi or Po weren't tested."}, "notes": ["Masses are in electron masses, at the polar phonons' energy from each band edge, and α is the Fröhlich coupling. The model leaves out short-range forces, which can trap a carrier whatever its α.", "Here k is in the reciprocal vectors of the cell that is given.", "The remaining notes are on the crystal's structure and ground state.", "The gap in r²SCAN+rVV10 is typically 20 to 30% too narrow, by our tests."], "caution": "Some of these results are doubtful; see the notes after them.", "values": {"electron_frohlich_coupling": 4.09, "electron_polaron_binding_meV": 259, "electron_polaron_mass_m_e": 9.5, "hole_frohlich_coupling": 5.5, "hole_polaron_binding_meV": 346, "hole_polaron_mass_m_e": null, "mean_longitudinal_polar_phonon_meV": 60}, "structure": {"cell": {"a": 9.878, "b": 12.023, "c": 7.066, "beta": 107.09}, "sites": [["N", "4e", 0, 0.1515, 0.25], ["H", "4e", 0, 0.8289, 0.25], ["H", "8f", 0.0757, 0.3992, 0.6255], ["H", "8f", 0.1184, 0.2743, 0.61], ["H", "8f", 0.1974, 0.1419, 0.2089], ["Mg", "4e", 0, 0.3415, 0.25], ["C", "4e", 0, 0.9191, 0.25], ["C", "8f", 0.1111, 0.0937, 0.2314], ["C", "8f", 0.1183, 0.0219, 0.7381], ["C", "8f", 0.2487, 0.4211, 0.2673], ["O", "8f", 0.047, 0.3308, 0.5479], ["O", "8f", 0.139, 0.4788, 0.2522], ["O", "8f", 0.2459, 0.317, 0.2851]], "relaxed_in": "r²SCAN+rVV10", "starting_structure": "a measured one from the Crystallography Open Database"}, "ground_state": {"method": "r²SCAN+rVV10", "program": "dft", "energy_above_hull_meV_per_atom": 145, "magnetic_order": "none"}, "notes_on_the_results": {"notes": ["ε∞ is 2.71 and ε₀ is 4.55, and 1/ε∞ − 1/ε₀, as a mean over directions, is 0.145. The longitudinal polar modes that screen most lie between 22 and 203 meV. One mean stands for them only roughly.", "Electrons, at a point near k = (0.57, 0.04, −0.49): the conductivity mass is 3.5, and α uses ⟨√m⟩² = 2.9. Summed over the polar modes, α is 4.09, and with a mean phonon of 60 meV the length √(ħ/2mω) is 4.7 Å. The polaron is bound by 259 meV, and its mass is 9.5. So heavy a carrier, with so short a length, may really be a small polaron, which this model doesn't describe.", "Holes, at Γ: the conductivity mass is 4.9, and α uses ⟨√m⟩² = 5.0. Summed over the polar modes, α is 5.50, and with a mean phonon of 58 meV the length √(ħ/2mω) is 3.6 Å. The polaron is bound by 346 meV, and its mass is 41. With the band's anisotropy, the coupling adds to the polaron's mass, to first order, as α = 7.17 would in a round band. By direction and band, the masses run from about 1.4 to 31 or more, so one mass stands for them only roughly. The polaron's mass counts as no value, since at so strong a coupling it rises steeply with any error in α, and the carrier may trap itself. Many carriers would lie further from the edge than the band was followed, so the conductivity mass and the polaron's mass are rough.", "Each band within 0.12 eV of an edge is calculated out to 0.4 Å⁻¹ from it, and interpolated smoothly between the calculated directions. The conductivity mass is from the carriers' mean squared speed in those bands, by Boltzmann's weights. Their kT is set to two fifths of the phonons' energy, so that a parabolic band's current would be carried at that energy.", "For the coupling and the range of masses, a band is taken as a parabola in each direction, which understates α and the polaron's mass where it flattens further out. Where it doesn't reach the phonons' energy, the parabola is fitted where it comes nearest to that, and is rough. In the coupling, a split-off band counts by its Boltzmann factor at 300 K, or is left out if it's over 0.04 eV away and flat in some direction. A polaron's mass is the conductivity mass times the factor that Feynman's whole solution gives for the ellipsoid that best fits its band."]}, "run_times": {"this_property": ["r²SCAN+rVV10 finite-difference Γ-point phonons with their ground state (44 atoms, 24 k-points): 10 min on 16 vCPUs (Intel Xeon).", "r²SCAN DFPT permittivity and Born charges with their ground state (44 atoms, 24 k-points, further k-points of its own for the field's response): 21 s on 16 vCPUs (Intel Xeon).", "r²SCAN+rVV10 single point with band energies, 3 runs (44 atoms, 24 k-points): from 7 s (bands at 1 k-point) to 23 s (bands at 105 k-points) on 16 vCPUs, summing to 50 s.", "Together these used 3.0 vCPU-hours."]}}